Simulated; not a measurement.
{"formula": "Cu2ZnSnS4", "space_group": "P-42c", "property": "Seebeck coefficient against doping and temperature", "of": {"carriers": "holes"}, "method": {"name": "Boltzmann equation at a constant relaxation time, on r²SCAN's bands with spin–orbit coupling", "program": "The DFT code and BoltzTraP2 26.3.1", "known_error": "In our tests on 18 doped crystals with gaps under 1 eV in r²SCAN, it missed 76 measured coefficients by 24 μV/K in the median, and nine in ten by under 100. Our checks add no k-points between the lines that a note describes, so a value can occasionally be off by several times what they show, above all where many bands cross near an edge, as in a supercell."}, "notes": ["The undoped values hang on the gap, and the coefficient above all on the assumption that electrons and holes have the same relaxation time. At 300 K they hold only for a perfect crystal, since a real one's defects can outnumber so few carriers.", "Each mass is that of one parabolic band with as many holes and the same conductivity or Seebeck coefficient. Those are of the holes alone, and count the undoped crystal's own among them.", "The values without an axis are for grains of all orientations side by side.", "While one sign of carrier conducts, the coefficient depends on how the relaxation time changes with energy, and not on its length. The second set of values has scattering in proportion to the density of states, which in doped crystals missed measurements by more, nearly always falling short, and sometimes had the wrong sign.", "Doping only moves the Fermi level in the static crystal's bands, which is crude at 10²¹ per cm³. Phonon drag and polarons are left out, and whether the crystal can be so doped or so heated isn't calculated.", "The remaining notes are on the crystal's structure and ground state.", "r²SCAN puts Cu's and Ag's filled d levels too high, so such a compound's gap is typically 0.6 to 1.1 eV too narrow, and can close."], "caution": "Some of these results are doubtful; see the notes after them.", "structure": {"cell": {"a": 5.414, "c": 10.822}, "sites": [["Cu", "2b", 0.5, 0, 0.25], ["Cu", "2e", 0, 0, 0], ["Zn", "2f", 0.5, 0.5, 0], ["Sn", "2d", 0, 0.5, 0.25], ["S", "8n", 0.235, 0.2571, 0.6209]], "relaxed_in": "r²SCAN", "starting_structure": "a calculated one from the Open Quantum Materials Database"}, "values": {"net_doping_per_cm3": [1e+18, 1e+19, 1e+20, 1e+21], "seebeck_coefficient_microvolt_per_K": {"300 K": [552, 360, 198, 72], "600 K": [282, 482, 297, 128], "900 K": [-136, 238, 346, 167]}, "seebeck_coefficient_with_scattering_by_density_of_states_microvolt_per_K": {"300 K": [408, 220, 91, 38], "600 K": [-420, 161, 189, 67], "900 K": [-237, -296, 83, 96]}, "seebeck_coefficient_by_axis_microvolt_per_K": {"a": {"300 K": [567, 373, 203, 75], "600 K": [288, 487, 301, 129], "900 K": [-138, 240, 347, 166]}, "c": {"300 K": [527, 338, 190, 66], "600 K": [270, 471, 288, 126], "900 K": [-132, 233, 344, 170]}}, "conductivity_over_relaxation_time_1e18_per_ohm_m_s": {"300 K": [0.032, 0.31, 2.9, 26], "600 K": [0.043, 0.27, 2.6, 23], "900 K": [0.4, 0.36, 2.3, 20]}, "conductivity_over_relaxation_time_by_axis_1e18_per_ohm_m_s": {"a": {"300 K": [0.03, 0.3, 2.9, 27], "600 K": [0.043, 0.27, 2.7, 24], "900 K": [0.41, 0.37, 2.3, 21]}, "c": {"300 K": [0.036, 0.35, 3.0, 23], "600 K": [0.043, 0.26, 2.5, 21], "900 K": [0.39, 0.35, 2.1, 19]}}, "undoped_seebeck_coefficient_microvolt_per_K": {"300 K": -548, "600 K": -258, "900 K": -169}, "undoped_seebeck_coefficient_with_scattering_by_density_of_states_microvolt_per_K": {"300 K": -748, "600 K": -356, "900 K": -226}, "undoped_seebeck_coefficient_by_axis_microvolt_per_K": {"a": {"300 K": -560, "600 K": -257, "900 K": -172}, "c": {"300 K": -526, "600 K": -260, "900 K": -164}}, "undoped_conductivity_over_relaxation_time_1e18_per_ohm_m_s": {"300 K": 0.00023, "600 K": 0.057, "900 K": 0.44}, "undoped_conductivity_over_relaxation_time_by_axis_1e18_per_ohm_m_s": {"a": {"300 K": 0.00022, "600 K": 0.057, "900 K": 0.45}, "c": {"300 K": 0.00024, "600 K": 0.057, "900 K": 0.43}}, "undoped_carriers_of_each_sign_per_cm3": {"300 K": 980000000000000.0, "600 K": 3.1e+17, "900 K": 3.1e+18}, "fermi_level_below_the_valence_band_top_eV": {"300 K": [-0.08, -0.02, 0.05, 0.18], "600 K": [-0.25, -0.13, -0.01, 0.16], "900 K": [-0.35, -0.27, -0.09, 0.12]}, "conductivity_mass_in_electron_masses": {"300 K": [0.88, 0.9, 0.97, 1.1], "600 K": [1.1, 1.1, 1.1, 1.2], "900 K": [1.2, 1.2, 1.2, 1.4]}, "seebeck_mass_in_electron_masses": {"300 K": [1.6, 1.6, 2.0, 2.5], "600 K": [2.2, 2.2, 2.3, 2.4], "900 K": [2.4, 2.4, 2.4, 2.4]}, "highest_power_factor_over_relaxation_time_1e10_W_per_m_K2_s": {"300 K": 16, "600 K": 39, "900 K": 57}, "doping_at_that_power_factor_per_cm3": {"300 K": 4e+20, "600 K": 7e+20, "900 K": 1e+21}, "seebeck_coefficient_at_that_power_factor_microvolt_per_K": {"300 K": 116, "600 K": 151, "900 K": 167}, "gap_of_these_bands_eV": 0.44}, "ground_state": {"method": "r²SCAN", "program": "dft", "energy_above_hull_meV_per_atom": 3, "magnetic_order": "none"}, "notes_on_the_results": {"notes": ["The undoped crystal's own electrons and holes change the coefficient by 10 μV/K or more up to 10¹⁸ per cm³ at 600 K and up to 10¹⁹ at 900 K, and the second set's often at heavier doping and lower temperature too. Those values, of which some even have their sign reversed, hang on the gap, and on giving electrons and holes the same relaxation time. r²SCAN usually makes a gap too narrow. HSE06 gives these bands a gap of 1.28 eV.", "The bands have a gap of 0.44 eV, against a gap of 0.45 eV without spin–orbit coupling.", "Within 0.3 eV of their top, the valence bands have maxima at Γ (one valley), at Γ (one valley, 0.08 eV lower), at Γ (one valley, 0.10 eV lower), at a point near k = (0.22, 0.04, 0.5) (4 valleys, in one spin–orbit branch, 0.22 eV lower) and further off at other points. Here k is in the reciprocal axes of the conventional cell. Valleys with a barrier of under 15 meV between them count as one. Where the coupling parts the spins, a valley that is named for a point may lie beside it. Where two bands cross, the interpolation can make the crossing look like a valley.", "The sums count the calculated bands' states within 1.2 eV of the band edges, with BoltzTraP2's limit on the Fermi function's argument (fd._FD_XMAX) set to 60. For the second set, our script finds the mean squared velocity at each energy in bins of 0.005 meV, on up to eight randomly shifted k-meshes.", "BoltzTraP2 interpolated the bands from 572 k-points that symmetry leaves distinct, and misses further points near the edges by about 1 meV. The crystal's lattice planes lie up to 10.8 Å apart, so each k-point near a band edge was put on a line of 16 across the zone, at right angles to those planes. As a check, the sums were repeated with lines of half as many, and with a Fourier series that is smoother from one line to the next, each time with other random shifts. That changes the given tables of Seebeck coefficients and conductivities by 3% or less, with a coefficient's size taken as at least 86 μV/K and at most 500.", "The highest power factor is sought among the dopings of 10¹⁷ to 10²¹ per cm³ that give the coefficient the carriers' own sign, and leave the Fermi level within 0.5 eV of the gap. At 900 K it is still rising at one of those limits."]}, "run_times": {"this_property": ["r²SCAN+SOC single point with band energies, 4 runs (16 atoms, 64 k-points): from 27 s (bands at 21 k-points) to 69 s (bands at 73 k-points) on 16 vCPUs (AMD EPYC), summing to 3.2 min.", "r²SCAN+SOC single point with band energies, 2 runs (16 atoms, 64 k-points): 4.9 min (bands at 206 k-points) and 6.2 min (bands at 205 k-points) on 16 vCPUs (Intel Xeon).", "BoltzTraP2, band interpolation and Boltzmann transport, 3 runs (16 atoms, 22 bands): from 24 s (572 irreducible k-points) to 32 s (347 irreducible k-points) on 4 vCPUs (AMD EPYC), summing to 86 s.", "BoltzTraP2, band interpolation and search for valleys (16 atoms, 22 bands, 167 irreducible k-points): 7 s on 4 vCPUs (AMD EPYC).", "Together these used 3.9 vCPU-hours."]}}